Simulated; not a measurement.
{"material": "amorphous Fe₈₆P₁₄", "nominal_atomic_percent": {"Fe": 86.0, "P": 14.0}, "how_its_cells_were_made": "The learned potential PET-OMat-S 1.0 cooled 4 melts of about 100 atoms (starting temperature 1500 to 1700 K) at 16 to 19 K/ps, with its pressure corrected to DFT's, to 45% of their starting temperature, and then to 300 K in a few ps. VASP, in r²SCAN at one k-point, with collinear spin from a ferromagnetic start, then relaxed each glass's atoms and volume at 0 K. So fast a quench leaves more disorder than a real glass has, and the composition may really crystallise or unmix.", "cell": "Number 2 of 4. One cell's values scatter about the glass's.", "atoms_in_the_cell": {"Fe": 86, "P": 14}, "structure": {"method": "A learned potential's quench, relaxed in r²SCAN by VASP.", "cubic_cell_side_angstrom": 10.613, "positions_angstrom": {"Fe": [[7.11, 3.94, 6.77], [7.99, 5.85, 5.41], [5.08, 1.85, 1.82], [2.41, 3.08, 9.98], [7.5, 9.44, 0.29], [10.54, 2.35, 9.36], [0.49, 1.1, 6.9], [8.68, 4.0, 9.21], [3.74, 5.54, 2.72], [9.49, 6.54, 3.38], [2.01, 5.75, 0.73], [6.25, 4.57, 9.02], [6.44, 6.29, 3.64], [6.98, 2.69, 0.46], [0.43, 5.59, 5.08], [4.44, 9.81, 1.73], [4.8, 2.88, 4.19], [2.21, 9.05, 3.19], [8.3, 4.61, 2.67], [4.84, 9.23, 7.61], [3.07, 7.75, 1.2], [9.9, 6.65, 8.72], [8.27, 1.24, 9.74], [6.35, 8.91, 3.04], [7.33, 2.29, 2.97], [9.92, 5.78, 0.69], [7.49, 7.99, 7.08], [1.99, 2.68, 7.74], [8.9, 0.9, 1.42], [2.34, 4.57, 6.5], [8.03, 8.17, 4.54], [2.62, 3.98, 4.15], [6.45, 9.74, 5.54], [5.08, 0.93, 6.41], [10.47, 8.64, 4.2], [1.03, 4.96, 9.08], [9.8, 2.2, 3.2], [1.58, 0.51, 9.29], [3.82, 9.92, 4.89], [3.03, 3.38, 1.76], [0.46, 8.06, 1.62], [5.58, 6.71, 8.16], [8.89, 9.0, 2.25], [5.71, 0.44, 10.16], [9.75, 7.36, 6.32], [4.73, 5.57, 0.18], [5.32, 8.09, 10.55], [3.37, 1.12, 0.36], [0.64, 2.97, 5.41], [6.45, 2.28, 8.41], [2.67, 10.58, 7.04], [1.07, 8.06, 9.79], [4.91, 5.15, 5.29], [3.8, 7.07, 6.61], [10.24, 10.11, 0.03], [0.35, 4.35, 2.87], [1.4, 6.59, 7.39], [0.44, 9.16, 7.37], [3.69, 4.82, 8.55], [7.16, 0.07, 7.75], [7.54, 7.05, 1.63], [0.97, 1.68, 1.04], [8.26, 0.05, 3.87], [9.03, 3.75, 4.89], [8.94, 8.92, 8.73], [10.17, 4.52, 7.14], [1.53, 6.65, 3.1], [4.57, 3.29, 6.93], [9.0, 9.96, 6.21], [4.14, 7.7, 3.94], [1.84, 8.23, 5.51], [3.99, 1.43, 8.58], [0.25, 10.52, 2.56], [3.54, 9.58, 9.73], [9.28, 3.23, 0.89], [4.74, 3.09, 10.3], [3.06, 0.79, 2.9], [1.18, 0.07, 4.86], [2.89, 1.82, 5.54], [7.16, 1.74, 5.56], [5.72, 4.29, 2.16], [1.95, 9.91, 0.92], [3.32, 7.01, 9.36], [7.59, 6.78, 9.75], [5.58, 0.56, 3.83], [8.88, 2.21, 7.35]], "P": [[6.76, 0.3, 1.84], [6.79, 4.07, 4.4], [9.33, 7.95, 0.14], [5.2, 7.13, 1.96], [7.52, 4.93, 0.5], [6.61, 8.85, 8.96], [5.83, 7.43, 5.63], [2.74, 6.12, 4.91], [8.0, 5.78, 7.72], [9.51, 1.41, 5.27], [0.73, 3.93, 0.55], [1.43, 2.17, 3.4], [2.56, 8.53, 7.87], [9.83, 0.29, 8.45]]}}, "density": {"method": "The volume that VASP's r²SCAN gave after the learned potential's quench.", "known_error": "Against 31 measured amorphous metals it was 3% high on average, and its root-mean-square error in a change was 9%.", "g_per_cm3": 7.27}}